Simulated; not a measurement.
{"formula": "K3TcH8", "space_group": "I-42m", "property": "relaxed structure and formation energy", "method": {"name": "r²SCAN", "program": "dft", "known_error": "On compounds other than oxides and halides in our tests, it missed measured formation enthalpies by 0.06 eV per atom and volumes by 1.6% on average. Its competing phases and elements may have used any of our builds. Put on one zero, their energies agreed within 0.13 meV per atom in nine of ten, but about one magnetic run in fifty ended in another state."}, "notes": ["A learned potential took the relaxation's first steps, and DFT finished it. No distortion of lower symmetry was looked for, except any that an order of spins or orbitals brings, so the crystal may be unstable against one.", "The hull is built from a list of measured and predicted phases of these elements, in the same method. Most of those were relaxed by a learned potential and then loosely by DFT, which in a few left the potential's cell as it was.", "In our tests the cohesive energies of 22 transition metals missed by 0.4 eV per atom on average, and a compound carries its elements' errors in proportion.", "The density takes Tc's mass number as 98.", "The formation energy leaves out zero-point energy, which matters with so much hydrogen.", "A label such as K1 counts that element's sites, in the structure's order.", "The formation energy is relative to bcc K, hcp Tc and H₂ molecules.", "Our list of phases has no other structure of this formula, so none was compared.", "Technetium has no stable isotope, so this crystal is radioactive.", "The gap in r²SCAN is typically 20 to 30% too narrow, by our tests."], "values": {"formation_energy_eV_per_atom": -0.311, "energy_above_hull_meV_per_atom": 0, "cohesive_energy_eV_per_atom": 2.6, "band_gap_eV": 2.63, "gap_is_direct": false, "least_direct_gap_eV": 2.8, "density_g_per_cm3": 2.37, "volume_Å3_per_atom": 13.06, "magnetic_order": "none", "dimensions_of_bonding": 3, "is_polar": false, "nearest_neighbours_Å": {"Tc–H": 1.68, "K–H": 2.62}, "neighbours": {"K1": "8 H (4 at 2.78 and 4 at 2.79 Å)", "K2": "8 H (4 at 2.62 and 4 at 2.77 Å)", "Tc": "8 H (4 at 1.68 and 4 at 1.73 Å) [TcH₈ triangular dodecahedron]", "H1": "1 Tc at 1.68 Å and 3 K (2 at 2.62 and 1 at 2.79 Å)", "H2": "1 Tc at 1.73 Å and 3 K (2 at 2.77 and 1 at 2.78 Å)"}, "shortest_distances_of_other_pairs_Å": {"K–K": 3.71, "K–Tc": 3.71}, "lowest_mixture_of_other_formulas": [{"formula": "K2TcH9", "space_group": "P-62m", "share_of_atoms": 0.714, "formation_energy_eV_per_atom": -0.281, "structure_is_from": "the Materials Project"}, {"formula": "KH", "space_group": "Fm-3m", "share_of_atoms": 0.262, "formation_energy_eV_per_atom": -0.292, "structure_is_from": "the Materials Project"}, {"formula": "Tc", "share_of_atoms": 0.024}], "energy_above_that_mixture_meV_per_atom": -34}, "structure": {"cell": {"a": 6.256, "c": 8.01}, "sites": [["K", "2a", 0, 0, 0], ["K", "4d", 0, 0.5, 0.25], ["Tc", "2b", 0, 0, 0.5], ["H", "8i", 0.1077, 0.1077, 0.3275], ["H", "8i", 0.1898, 0.1898, 0.5516]], "relaxed_in": "r²SCAN", "before_relaxation": {"source": "a calculated one from the Alexandria database", "space_group": "I-42m", "cell": {"a": 6.248, "c": 7.951}, "sites": [["K", "2a", 0, 0, 0], ["K", "4d", 0, 0.5, 0.25], ["Tc", "2b", 0, 0, 0.5], ["H", "8i", 0.1089, 0.1089, 0.3252], ["H", "8i", 0.1912, 0.1912, 0.552]]}}, "notes_on_the_results": {"notes": ["The relaxed crystal is itself among the listed phases, one from Alexandria.", "No moments survive from a start with parallel spins.", "The band gap is indirect, from the zone-boundary point k = (0.5, 0.5, 0.5) to the zone-boundary point k = (0, 0, 1). The least direct gap lies at the zone-boundary point k = (0.5, 0.5, 0). Here k is in the reciprocal axes of the conventional cell."]}, "run_times": {"relaxation_and_ground_state": ["The learned potential PET-MAD, first guess at the structure, which DFT may not use (12 atoms): 13 s on 4 vCPUs (AMD EPYC).", "r²SCAN single point, 2 runs (12 atoms): 11 s (75 k-points, spin-polarised) and 19 s (7×7×7 k-mesh) on 4 vCPUs (Intel Xeon).", "r²SCAN relaxation (12 atoms, 75 k-points, 6 steps): 14 s on 4 vCPUs (Intel Xeon).", "r²SCAN single point with band energies, 3 runs (12 atoms, 75 k-points): from 8 s (bands at 25 k-points) to 17 s (bands at 61 k-points) on 4 vCPUs (Intel Xeon), summing to 38 s.", "Together these used 6.3 vCPU-minutes."]}}